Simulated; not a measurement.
{"formula": "C5H5NO5S", "space_group": "P2_12_12_1", "property": "Bader charges", "method": {"name": "r²SCAN+rVV10, with Bader's analysis of the density", "program": "our DFT code", "known_error": "In our tests on over 100 crystals, our DFT code's and VASP's mean charges of an element differed by 0.01 e in the median, and by about 0.3 e at most, in perchlorates, where our DFT code's match a calculation with all the electrons."}, "notes": ["Sites are numbered by element in the order of the structure's list, and are given only where an element's atoms differ by 0.05 e or more.", "A Bader charge is not an oxidation state: in a salt it's usually smaller, and in an alloy it also counts how the atoms share the space.", "Our own script averages the atoms' charges, and gives any maximum of the density on a bond between two like atoms of a non-metal or metalloid to those atoms.", "The remaining notes are on the crystal's structure and ground state.", "In a crystal of molecules, the gap in r²SCAN+rVV10 was typically 35 to 45% narrower than by G₀W₀ in our tests."], "values": {"mean_charges_e": {"C": 0.61, "H": 0.14, "O": -1.26, "N": -1.24, "S": 3.8}, "charges_of_unlike_sites_e": {"C1": 0.45, "C2": 0.27, "C3": 1.68, "C4": 0.24, "C5": 0.4, "H1": 0.12, "H2": 0.17, "H3": 0.17, "H4": 0.12, "H5": 0.12, "O1": -1.22, "O2": -1.11, "O3": -1.36, "O4": -1.21, "O5": -1.38}, "mean_basin_volumes_Å3": {"C": 7.2, "H": 5.5, "O": 16.8, "N": 12.8, "S": 4.1}}, "structure": {"cell": {"a": 6.318, "b": 6.445, "c": 16.318}, "sites": [["C", "4a", 0.0989, 0.0772, 0.3229], ["C", "4a", 0.1269, 0.1186, 0.4139], ["C", "4a", 0.1605, 0.7581, 0.384], ["C", "4a", 0.1837, 0.9164, 0.451], ["C", "4a", 0.2251, 0.8367, 0.7704], ["H", "4a", 0.0535, 0.6326, 0.1988], ["H", "4a", 0.0354, 0.2375, 0.4443], ["H", "4a", 0.1488, 0.8706, 0.5133], ["H", "4a", 0.2066, 0.6701, 0.779], ["H", "4a", 0.2459, 0.8747, 0.7061], ["O", "4a", 0.0305, 0.9447, 0.7936], ["O", "4a", 0.1066, 0.8537, 0.3133], ["O", "4a", 0.1283, 0.1984, 0.61], ["O", "4a", 0.1728, 0.5725, 0.389], ["O", "4a", 0.187, 0.5772, 0.5984], ["N", "4a", 0.1576, 0.9163, 0.9443], ["S", "4a", 0.0506, 0.4061, 0.616]], "relaxed_in": "r²SCAN+rVV10", "starting_structure": "a measured one from the Crystallography Open Database"}, "ground_state": {"method": "r²SCAN+rVV10", "program": "our DFT code", "energy_above_hull_meV_per_atom": 353, "magnetic_order": "none"}, "notes_on_the_results": {"notes": ["The remaining notes are on the crystal's structure and ground state.", "Its volume ends 7% smaller than in the measured structure from which it began. The calculation leaves out thermal and zero-point expansion."]}, "run_times": {"this_property": ["Our DFT code, r²SCAN+rVV10 single point with Bader charges (68 atoms, 60 k-points): 68 s on 16 vCPUs (AMD EPYC)."]}}